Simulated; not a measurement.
{"formula": "ScCoNi", "space_group": "Imma", "property": "electric field gradients and quadrupole couplings", "method": {"name": "r²SCAN", "program": "our DFT code", "known_error": "In our tests on 74 crystals, none a known magnet or with a U, 83 quadrupole couplings lay typically 10% from the measured ones, but small ones can be far off, and in four salts with nearly degenerate d orbitals Fe's Mössbauer splittings were mostly 1.6 to 3 times too large."}, "notes": ["The gradients are for atoms at rest. Vzz is the tensor's principal value of largest size. A coupling is the size of eQVzz/h, for the isotope's tabulated quadrupole moment Q (Stone, IAEA, INDC(NDS)-0833, 2021).", "The gradient at Ni is less sure than the known error says. In our repeats of gradients over 0.3 × 10²¹ V/m² that passed our other checks, our DFT code's and VASP's sizes differed by over a quarter at 17 of 48 sites of Ni and 12 of 44 of Ir, against 4% of all others.", "The gradients are those of the magnetic state, whose order, uneven filling of the orbitals or slight distortion can give a site a gradient or an asymmetry that the structure's symmetry forbids. Where it makes a site's atoms differ, the largest is given. An NQR line leaves out the hyperfine field of that order, which would split it.", "The remaining notes are on the crystal's structure and ground state.", "r²SCAN puts the magnetic metals Cr, Fe and Co too low in energy beside many of their compounds, so one that has been made can seem unstable, most of all where that element is among its competing phases.", "r²SCAN can give a metal moments that are too large, or that the real one lacks, and can choose the wrong order."], "caution": "Some of these results are doubtful; see the notes after them.", "structure": {"cell": {"a": 4.716, "b": 4.872, "c": 7.058}, "sites": [["Sc", "4e", 0, 0.25, 0.6223], ["Co", "4c", 0.25, 0.25, 0.25], ["Ni", "4a", 0, 0, 0]], "relaxed_in": "r²SCAN", "starting_structure": "a calculated one from the Alexandria database"}, "values": {"sites": {"Sc": {"Vzz_1e21_V_per_m2": -0.64, "asymmetry": 0.51, "Vzz_axis": "along b", "isotope": "45Sc", "quadrupole_coupling_size_MHz": 3.4, "highest_NQR_line_MHz": 0.708}, "Co": {"Vzz_1e21_V_per_m2": -3.0, "asymmetry": 0.75, "isotope": "59Co", "quadrupole_coupling_size_MHz": 30.4, "highest_NQR_line_MHz": 6.14}, "Ni": {"Vzz_1e21_V_per_m2": -3.47, "asymmetry": 0.03, "isotope": "61Ni", "quadrupole_coupling_size_MHz": 13.6, "highest_NQR_line_MHz": 6.79}}}, "ground_state": {"method": "r²SCAN", "program": "our DFT code", "energy_above_hull_meV_per_atom": 35, "magnetic_order": "ferromagnetic"}, "notes_on_the_results": {"notes": ["At Co and Ni, a coarser mesh of k-points may change the gradient by up to a quarter, or by 0.04 × 10²¹ V/m² where it is small."]}, "run_times": {"this_property": ["Our DFT code, r²SCAN single point with electric field gradients, 2 runs (6 atoms, spin-polarised): 73 s (2,400 k-points) and 81 s (17×17×17 k-mesh) on 16 vCPUs (Intel Xeon)."]}}